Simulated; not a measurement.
{"formula": "Sr2CdBiSb", "space_group": "Cmc2_1", "property": "refractive index and optical absorption", "method": {"name": "r²SCAN with spin–orbit coupling, by independent particles, with the shift that would give HSE06's gap without the coupling, and without excitons, local fields or phonons", "program": "dft", "known_error": "In our tests it missed 15 measured gaps of compounds of Tl, Pb or Bi by 0.4 eV on average, mostly too low, and eight refractive indices were 4% too high."}, "notes": ["Each transition is smeared by 0.1 eV, which limits how well an onset is placed.", "The remaining notes are on the crystal's structure and ground state.", "The ground state's two gaps alone don't show whether spin–orbit coupling has inverted the bands.", "Without spin–orbit coupling, the gap in r²SCAN+rVV10 of a compound of Pb, Bi or Po can be far wider than the real one, as it is in PbTe and Bi₂Te₃.", "With spin–orbit coupling a gap in r²SCAN+rVV10 is usually too narrow, unless the bands are inverted, so it needn't be nearer the real one than the gap without."], "caution": "Some of these results are doubtful; see the notes after them.", "values": {"refractive_index_at_long_wavelengths": 3.59, "electronic_permittivity": 12.9, "refractive_index_at_589_nm": 4.2, "refractive_index_at_589_nm_by_polarisation": {"along a": 4.35, "along b": 4.21, "along c": 4.06}, "birefringence_at_long_wavelengths": 0.132, "birefringence_at_589_nm": 0.289, "abbe_number": null, "onset_of_direct_absorption_at_1_per_μm_eV": 0.35, "onset_above_band_gap_eV": 0.0, "onset_of_direct_absorption_at_10_per_μm_eV": 1.77, "direct_absorption_at_589_nm_per_μm": 20, "efficiency_of_an_ideal_solar_cell_0.5_μm_thick_by_direct_absorption_percent": 6.4}, "structure": {"cell": {"a": 4.819, "b": 18.21, "c": 7.729}, "sites": [["Sr", "4a", 0, 0.0232, 0], ["Sr", "4a", 0, 0.1988, 0.3156], ["Cd", "4a", 0, 0.4064, 0.1618], ["Bi", "4a", 0, 0.1745, 0.7649], ["Sb", "4a", 0, 0.4343, 0.7841]], "relaxed_in": "r²SCAN+rVV10", "starting_structure": "a calculated one from the Open Quantum Materials Database"}, "ground_state": {"method": "r²SCAN+rVV10", "program": "dft", "energy_above_hull_meV_per_atom": 0, "magnetic_order": "none"}, "notes_on_the_results": {"notes": ["Every transition is moved up by 0.11 eV, which without the coupling would make the least direct gap 0.70 eV, as in HSE06. The coupling narrows r²SCAN's least direct gap by 0.36 eV, to 0.23 eV, which the shift makes 0.35 eV. It narrows r²SCAN's band gap by 0.36 eV, and the same change turns the 0.70 eV in HSE06 into 0.35 eV.", "Some polarisation reaches 1 per μm at 0.35 eV, and at 0.93 eV all of them do, a spread of 0.59 eV. By axis, it is first reached at 0.93 eV along a, 0.36 eV along b and 0.35 eV along c. In between, the strongest absorption falls back to 0.79 per μm, at 0.54 eV.", "Up to 7 eV, the mean ε₂, smoothed by 0.1 eV, has a peak of 16 at 3.2 eV.", "Light of 589 nm lies above the direct gap, so the index there is the real part of a complex one, which we haven't tested and which can change fast with the wavelength. The mean index rises by 0.0511 from 656 to 486 nm, for an Abbe number of 62.8, which doesn't count, since the crystal absorbs at or near those wavelengths.", "Sunlight (AM1.5G) offers 67.9 mA/cm² above the band gap of 0.35 eV, of which a film 500 nm thick on a mirror, with no reflection at its front, absorbs 62.1. With only the radiative loss of a perfect absorber with that gap, a film's efficiency would be 6.4%.", "Without the coupling, by the same functional and shift, absorption would reach 1 per μm at 0.89 eV, which is 0.19 eV above its band gap of 0.70 eV; the spread between polarisations would be 0.59 eV; at 589 nm the absorption would be 15 per μm and the index 4.14; a film's efficiency would be 20.8%.", "The coupling could be strong enough here to have inverted the bands, which this crystal's symmetry wouldn't show. If it has, this isn't an ordinary insulator's spectrum."]}, "run_times": {"this_property": ["r²SCAN single point, 2 runs (10 atoms): 23 s (36 k-points) and 26 s (144 k-points) on 4 vCPUs (Intel Xeon).", "r²SCAN single point with band energies (10 atoms, 80 k-points, bands at 102 k-points): 10 s on 16 vCPUs (AMD EPYC).", "r²SCAN single point with band energies (10 atoms, 80 k-points, bands at 14 k-points): 20 s on 4 vCPUs (Intel Xeon).", "HSE06 single point with band energies (10 atoms, 48 k-points, bands at 1 k-point): 72 s on 16 vCPUs (Intel Xeon).", "r²SCAN+SOC single point with band energies (10 atoms, 48 k-points, with a search for the band edges over many further k-points): 34 s on 16 vCPUs (Intel Xeon).", "r²SCAN+SOC ground state and band symmetries (10 atoms, 144 k-points): 62 s on 16 vCPUs (AMD EPYC).", "r²SCAN+SOC single point with independent-particle optics (10 atoms, 72 k-points, 1,944-point k-mesh for the optics, 298 bands): 20 min on 16 vCPUs (Intel Xeon).", "r²SCAN single point with independent-particle optics (10 atoms, 72 k-points, 1,944-point k-mesh for the optics, 149 bands): 3.0 min on 16 vCPUs (Intel Xeon).", "r²SCAN single point with independent-particle optics (10 atoms, 135 k-points, 149 bands, k·p interpolation between the k-points): 2.9 min on 4 vCPUs (Intel Xeon).", "Together these used 7.2 vCPU-hours."]}}